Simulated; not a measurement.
{"formula": "Hf2NiSn", "space_group": "P2_1/m", "property": "Mössbauer parameters", "of": {"nucleus": "119Sn"}, "method": {"name": "r²SCAN", "program": "dft", "known_error": "In our tests its isomer shifts missed 27 measured ones by 0.12 mm/s on average, and its splittings were typically a quarter off, and too large for tin(II)."}, "notes": ["The parameters are for atoms at rest. Velocities are for the γ ray of 23.87 keV. The splitting has the sign of eQVzz, for the excited level's tabulated quadrupole moment Q of −132 mb (Stone, IAEA, INDC(NDS)-0833, 2021).", "The isomer shift is against CaSnO₃ or SnO₂, from the density at the nucleus by a straight line that is fitted to the measured shifts of 27 sites. How well it ranks similar crystals hasn't been tested.", "Spin–orbit coupling is left out, which can move the gradients at and beside Hf and Sn. In our tests it moved some heavy elements' by next to nothing, and Bi's in Bi₂Se₃ by over half."], "structure": {"cell": {"a": 5.64, "b": 3.702, "c": 7.809, "beta": 107.5}, "sites": [["Hf", "2e", 0.1665, 0.25, 0.4023], ["Hf", "2e", 0.7525, 0.25, 0.947], ["Ni", "2e", 0.1201, 0.25, 0.8], ["Sn", "2e", 0.6164, 0.25, 0.2929]], "relaxed_in": "r²SCAN", "starting_structure": "a guess, made by putting other elements into a known structure and scaling its cell"}, "values": {"sites": {"Sn": {"isomer_shift_mm_per_s": 1.67, "quadrupole_splitting_mm_per_s": -0.68, "Vzz_1e21_V_per_m2": 7.98, "asymmetry": 0.43, "Vzz_axis": "along b"}}}, "ground_state": {"method": "r²SCAN", "program": "dft", "energy_above_hull_meV_per_atom": 140, "magnetic_order": "none"}, "notes_on_the_results": {"notes": ["By Löwdin's projections, Sn's valence shell holds 1.34 s and 3.29 p electrons, of which the p orbital along the axis of Vzz holds 1.02 electrons, and the two across it 1.13 each on average. These counts move charge from anions to cations, so they compare only between sites with like neighbours, and to about 0.03 electron. In our tests an imbalance of under 0.2 electron followed the gradient poorly. In a few test crystals an s electron was worth about +3.6 mm/s of shift, and a p electron −0.4."]}, "run_times": {"this_property": ["r²SCAN single point with electric field gradients, 2 runs (8 atoms): 43 s (1,260 k-points) and 1.8 min (2,560 k-points) on 16 vCPUs (Intel Xeon).", "r²SCAN single point (8 atoms, 560 k-points): 26 s on 16 vCPUs (Intel Xeon).", "Together these used 47 vCPU-minutes."]}}